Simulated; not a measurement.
{"material": "amorphous SiO₂/largely crystalline HfO₂ with an oxide layer of 75% Na and 25% Dy", "family": "dipole layers between amorphous silica and largely crystalline hafnia", "design": {"dopant": "Na", "codopant": "Dy", "share": 25}, "added_cations_1e14_per_cm2": {"Dy": 1.81, "Na": 5.44}, "method": "Learned potentials made this structure. NEP89 quenched the two films, and PET-MAD relaxed them, and then, with every mass set to 25 u, melted the middle of the stack at 5000 K, held it at 3200 K for 4.5 ps, cooled it to 1400 K in 9 ps and then to 100 K, and relaxed it. r²SCAN in our DFT code at 500 eV (PAW, Γ point, dipole correction) then relaxed it for up to 12 steps, towards 0.12 eV/Å. Atoms tagged 0 stayed where the potentials put them, and those tagged 2 moved as one body. The undoped stacks' and crystalline oxides' values were calculated beforehand in our DFT code, with the same PAW files. A threshold shift is the vacuum step of a blank, which is the same stack with a layer of HfO₂, less this stack's. The learned potential is poor for open 4f shells, so it melted Y in place of Dy, and only the DFT relaxation tells the two apart. There Dy is trivalent, with its 4f electrons held in the core, so their levels are left out of the gap.", "check_against_measurements": "This method missed its check: for six elements, differences between mean shifts were 0.32 V off, where 0.25 was allowed and predicting no change gives 0.44. That supports a large change's direction, and not its size. The other quantities are unchecked. Measured with Dy alone, in other stacks: about −0.25 V from a 1 nm cap, of which an unknown share reached the interface (Van Elshocht et al., Journal of Vacuum Science and Technology B 27, 209, 2009). No measured shift was compared for Na.", "limits": "There is no silicon channel, gate metal or fixed charge, and the layer was put at the interface by hand. The potentials have no explicit long-range electrostatics. PET-MAD's energies favour large dipoles more than r²SCAN's do, so it probably exaggerates differences between layers. The slab's free faces can set its gap. The melt's height is fixed by an assumed volume for each oxide, which the added thickness mostly repeats.", "note": "This is one small glass. Its step scatters from glass to glass by 0.6 to 1.2 V, depending on the layer, so only the mean of many is a prediction. A state's shares are as our DFT code divides it among the atoms, and another division would give other shares.", "caution": "Some of these results are doubtful; see the notes after them.", "zero_of_the_shifts": "The blank only adds HfO₂ to HfO₂, which should shift nothing, yet its vacuum step lies 0.26 ± 0.05 V from that of the stack with no layer, for an unknown cause. So the zero of these shifts is unsure by about that much, and those from the blank were mostly more negative than the measured ones.", "threshold_shift_of_all_cells_V": {"mean": -1.34, "standard_error": 0.082, "cells": 127, "mean_from_the_stack_with_no_layer": -1.087}, "r2SCAN": {"vacuum_step_hafnia_less_silica_eV": -0.843, "slab_gap_eV": 4.102, "highest_filled_state_shares": {"O": 0.94, "Si": 0.03, "Hf": 0.0, "Dy": 0.01, "Na": 0.02}, "lowest_empty_state_shares": {"O": 0.4, "Si": 0.0, "Hf": 0.6, "Dy": 0.0, "Na": 0.0}, "threshold_shift_V": -1.052, "largest_force_left_eV_per_angstrom": 0.069, "dopants": {"Dy": {"effective_coordination_number": 5.99, "oxygen_bond_angstrom": 2.302, "share_of_its_oxygens_on_Si": 0.73, "share_of_its_oxygens_on_Hf": 0.55}, "Na": {"effective_coordination_number": 3.74, "oxygen_bond_angstrom": 2.347, "share_of_its_oxygens_on_Si": 0.75, "share_of_its_oxygens_on_Hf": 0.45}}, "Si_O_Si_bridges": 41, "oxygens_on_one_Si": 14, "O_O_bonds": 0}, "structure_from_the_learned_potentials": {"cell_angstrom": [10.5, 10.5, 28.0], "elements": "O O O O Si Si O Si Si Si Si O O Si O O O O Si O O O Si O O O Si Si O Si Si Si Si O O O O Si O O O Si O Si O O O O Si O O O O O O Si Si O Si O O O O O Si O O O O Si O O Hf O O O O O O O O O O O O O O Hf O Hf O Hf O O Hf O O O O O Hf Hf O Hf O O O O O Hf O Hf Hf Hf O Hf O Hf O Hf O O O O O O Hf Hf Hf O Hf O O O Hf Hf Hf O O O O Hf Hf O Dy O Na O Na Na O Dy O Na Na O Na O", "tags": "11100110101111110100100100100100010101110111101110000011010011101010010111211112112221122211221212112121222222211222121212121112221211212112111211111111111111", "positions_angstrom": [[1.73, 3.165, 10.528], [9.473, 7.284, 11.411], [0.407, 10.137, 16.595], [1.158, 9.436, 7.274], [10.282, 9.322, 8.081], [10.082, 9.81, 15.208], [1.783, 1.459, 12.611], [3.871, 9.848, 6.589], [9.094, 0.671, 11.365], [7.702, 5.45, 6.54], [3.79, 0.25, 9.492], [3.738, 7.08, 10.664], [1.514, 5.728, 11.096], [1.818, 7.764, 14.564], [1.68, 1.894, 15.395], [8.444, 1.886, 12.34], [6.388, 6.367, 6.341], [2.472, 7.271, 13.099], [8.786, 3.986, 8.933], [4.925, 8.612, 6.419], [10.249, 4.542, 9.375], [4.45, 1.598, 8.91], [5.206, 7.167, 7.102], [9.719, 9.847, 12.068], [5.641, 7.363, 8.667], [8.546, 9.056, 5.501], [7.57, 4.302, 14.366], [4.771, 2.083, 7.397], [7.656, 3.997, 5.806], [1.296, 4.596, 9.927], [1.164, 9.407, 5.663], [3.706, 4.853, 7.997], [9.131, 0.048, 5.904], [4.748, 5.019, 9.248], [3.899, 6.18, 7.061], [8.001, 3.593, 10.302], [9.299, 10.493, 7.533], [7.344, 2.98, 11.657], [6.27, 10.414, 12.881], [6.726, 5.455, 15.128], [9.624, 7.906, 7.62], [10.298, 8.595, 11.142], [9.111, 4.679, 14.255], [6.195, 0.418, 11.35], [4.947, 10.227, 10.532], [0.422, 7.996, 5.255], [2.386, 0.608, 10.211], [6.333, 6.442, 10.992], [5.137, 6.458, 9.999], [3.931, 3.467, 7.165], [6.352, 2.299, 7.265], [4.395, 0.877, 6.354], [0.125, 0.099, 5.197], [2.744, 9.601, 5.404], [1.902, 6.318, 15.315], [1.444, 1.648, 11.044], [9.46, 7.758, 5.985], [7.696, 0.19, 10.614], [7.792, 2.586, 6.611], [8.871, 6.288, 5.764], [0.34, 8.526, 14.442], [6.052, 2.066, 11.328], [1.42, 8.39, 11.128], [8.246, 1.367, 5.622], [2.169, 2.51, 13.87], [8.867, 2.793, 7.822], [10.359, 1.407, 10.648], [2.251, 5.004, 8.696], [7.91, 5.144, 8.146], [2.346, 7.114, 11.473], [3.472, 9.816, 8.177], [10.146, 9.292, 9.652], [2.169, 2.407, 17.309], [7.476, 2.793, 15.101], [1.546, 9.291, 22.8], [5.84, 5.828, 18.86], [8.482, 9.355, 15.481], [8.51, 5.692, 19.132], [3.28, 5.71, 19.117], [6.788, 5.793, 22.803], [3.29, 9.267, 19.14], [3.738, 2.577, 14.003], [1.86, 7.541, 20.983], [9.603, 9.296, 22.75], [9.6, 5.8, 22.758], [5.802, 2.124, 18.781], [8.924, 1.192, 16.966], [5.641, 0.543, 22.371], [4.39, 4.05, 20.79], [8.232, 5.796, 21.281], [3.211, 0.536, 17.217], [4.732, 7.539, 18.707], [4.39, 0.543, 20.785], [7.116, 4.045, 20.987], [7.253, 5.758, 17.348], [7.115, 0.544, 20.987], [3.362, 4.066, 17.089], [4.346, 5.803, 22.748], [5.799, 9.358, 18.704], [0.787, 4.021, 16.983], [5.644, 4.045, 22.375], [4.612, 0.506, 18.703], [7.114, 7.545, 20.99], [4.67, 4.052, 18.699], [1.864, 0.543, 20.983], [9.643, 0.544, 20.797], [9.602, 2.294, 22.752], [6.789, 9.295, 22.803], [1.861, 4.047, 20.977], [2.978, 9.292, 21.267], [4.347, 9.296, 22.74], [9.911, 0.507, 18.6], [2.088, 9.154, 17.408], [0.398, 0.543, 22.378], [9.642, 4.047, 20.798], [5.64, 7.544, 22.375], [8.627, 4.065, 17.113], [0.398, 4.044, 22.379], [0.594, 9.357, 18.951], [0.396, 7.542, 22.381], [0.858, 7.534, 17.25], [1.545, 5.789, 22.801], [8.492, 9.392, 18.952], [1.545, 2.296, 22.794], [6.063, 4.007, 17.196], [3.306, 2.351, 19.112], [7.305, 2.34, 17.395], [2.981, 5.794, 21.27], [8.23, 9.295, 21.279], [4.348, 2.295, 22.739], [9.909, 4.031, 18.678], [6.789, 2.294, 22.799], [7.022, 4.069, 12.811], [6.419, 0.467, 16.582], [8.233, 2.294, 21.278], [9.964, 7.518, 18.698], [2.98, 2.296, 21.265], [9.789, 0.713, 14.428], [8.576, 7.393, 17.254], [9.643, 7.541, 20.797], [0.548, 5.725, 18.878], [1.974, 5.802, 17.336], [7.34, 9.123, 17.258], [4.39, 7.543, 20.787], [7.554, 0.649, 14.479], [6.084, 7.545, 16.966], [3.745, 0.375, 14.748], [3.386, 7.441, 17.284], [0.223, 5.57, 13.04], [7.68, 6.731, 12.642], [2.747, 8.889, 15.281], [10.103, 2.974, 15.238], [8.51, 2.338, 19.159], [4.787, 3.992, 15.206], [7.996, 7.203, 9.6], [0.626, 2.131, 18.619], [4.578, 7.312, 15.282], [1.083, 3.679, 13.757]]}, "structure_after_r2SCAN": {"cell_angstrom": [10.5, 10.5, 28.0], "elements": "O O O O Si Si O Si Si Si Si O O Si O O O O Si O O O Si O O O Si Si O Si Si Si Si O O O O Si O O O Si O Si O O O O Si O O O O O O Si Si O Si O O O O O Si O O O O Si O O Hf O O O O O O O O O O O O O O Hf O Hf O Hf O O Hf O O O O O Hf Hf O Hf O O O O O Hf O Hf Hf Hf O Hf O Hf O Hf O O O O O O Hf Hf Hf O Hf O O O Hf Hf Hf O O O O Hf Hf O Dy O Na O Na Na O Dy O Na Na O Na O", "tags": "11100110101111110100100100100100010101110111101110000011010011101010010111211112112221122211221212112121222222211222121212121112221211212112111211111111111111", "positions_angstrom": [[1.686, 3.098, 10.476], [9.419, 7.17, 11.24], [0.709, 9.85, 16.424], [1.158, 9.436, 7.274], [10.282, 9.322, 8.081], [10.369, 9.591, 15.033], [1.866, 1.292, 12.478], [3.871, 9.848, 6.589], [9.089, 0.509, 11.244], [7.702, 5.45, 6.54], [3.794, 0.239, 9.47], [3.678, 7.075, 10.434], [1.53, 5.653, 11.087], [2.112, 7.58, 14.399], [1.993, 1.563, 15.21], [8.457, 1.703, 12.247], [6.388, 6.367, 6.341], [2.742, 7.178, 12.924], [8.786, 3.986, 8.933], [4.925, 8.612, 6.419], [10.25, 4.526, 9.353], [4.45, 1.598, 8.91], [5.206, 7.167, 7.102], [9.64, 9.704, 12.038], [5.641, 7.363, 8.667], [8.546, 9.056, 5.501], [7.859, 4.0, 14.236], [4.771, 2.083, 7.397], [7.656, 3.997, 5.806], [1.288, 4.549, 9.904], [1.164, 9.407, 5.663], [3.706, 4.853, 7.997], [9.131, 0.048, 5.904], [4.782, 4.987, 9.216], [3.899, 6.18, 7.061], [8.018, 3.536, 10.286], [9.299, 10.493, 7.533], [7.377, 2.825, 11.591], [6.297, 10.296, 12.831], [7.132, 5.213, 15.014], [9.624, 7.906, 7.62], [10.26, 8.479, 11.095], [9.393, 4.279, 13.955], [6.202, 0.3, 11.3], [4.917, 10.162, 10.511], [0.422, 7.996, 5.255], [2.35, 0.555, 10.088], [6.255, 6.427, 11.028], [5.123, 6.434, 9.963], [3.931, 3.467, 7.165], [6.352, 2.299, 7.265], [4.395, 0.877, 6.354], [0.125, 0.099, 5.197], [2.744, 9.601, 5.404], [2.184, 6.095, 15.069], [1.435, 1.565, 10.957], [9.46, 7.758, 5.985], [7.677, 0.038, 10.513], [7.792, 2.586, 6.611], [8.871, 6.288, 5.764], [0.636, 8.331, 14.248], [6.083, 1.943, 11.23], [1.374, 8.295, 11.133], [8.246, 1.367, 5.622], [2.458, 2.234, 13.724], [8.867, 2.793, 7.822], [10.354, 1.29, 10.591], [2.251, 5.004, 8.696], [7.91, 5.144, 8.146], [2.37, 7.051, 11.355], [3.472, 9.816, 8.177], [10.149, 9.289, 9.653], [2.55, 2.113, 17.082], [7.729, 2.498, 14.951], [1.96, 8.978, 22.557], [6.22, 5.54, 18.644], [8.779, 9.087, 15.256], [8.911, 5.38, 18.887], [3.664, 5.416, 18.867], [7.202, 5.48, 22.56], [3.698, 8.962, 18.892], [4.033, 2.233, 13.757], [2.274, 7.228, 20.741], [10.018, 8.983, 22.508], [10.014, 5.488, 22.515], [6.177, 1.841, 18.613], [9.173, 0.794, 16.774], [6.055, 0.231, 22.129], [4.805, 3.738, 20.547], [8.647, 5.484, 21.038], [3.582, 0.245, 16.99], [5.103, 7.24, 18.461], [4.804, 0.231, 20.542], [7.53, 3.733, 20.744], [7.624, 5.475, 17.144], [7.529, 0.232, 20.744], [3.734, 3.774, 16.828], [4.76, 5.49, 22.506], [6.203, 9.042, 18.526], [1.161, 3.739, 16.764], [6.059, 3.732, 22.132], [5.03, 0.2, 18.435], [7.529, 7.232, 20.747], [5.03, 3.764, 18.462], [2.278, 0.231, 20.74], [10.057, 0.232, 20.554], [10.016, 1.982, 22.509], [7.203, 8.982, 22.56], [2.275, 3.734, 20.735], [3.392, 8.98, 21.024], [4.762, 8.983, 22.497], [10.284, 0.193, 18.369], [2.462, 8.882, 17.2], [0.812, 0.23, 22.135], [10.056, 3.734, 20.555], [6.054, 7.231, 22.133], [9.011, 3.744, 16.871], [0.813, 3.731, 22.136], [0.995, 9.064, 18.752], [0.81, 7.229, 22.139], [1.231, 7.262, 17.026], [1.959, 5.477, 22.558], [8.89, 9.068, 18.741], [1.959, 1.984, 22.552], [6.428, 3.715, 16.996], [3.686, 2.057, 18.865], [7.648, 2.045, 17.226], [3.395, 5.482, 21.027], [8.645, 8.982, 21.036], [4.762, 1.983, 22.496], [10.3, 3.739, 18.44], [7.203, 1.982, 22.556], [7.076, 3.886, 12.773], [6.666, 0.178, 16.435], [8.647, 1.982, 21.035], [10.349, 7.234, 18.466], [3.394, 1.983, 21.022], [10.07, 0.512, 14.288], [8.943, 7.111, 17.034], [10.057, 7.229, 20.554], [0.941, 5.442, 18.637], [2.338, 5.517, 17.094], [7.702, 8.83, 17.071], [4.804, 7.23, 20.544], [7.808, 0.374, 14.32], [6.448, 7.265, 16.746], [4.206, 0.048, 14.41], [3.755, 7.146, 17.026], [0.626, 5.384, 13.23], [7.831, 6.288, 12.489], [3.061, 8.674, 15.112], [10.423, 2.674, 15.08], [8.906, 2.05, 18.927], [5.119, 3.668, 14.937], [7.884, 7.302, 9.563], [0.986, 1.82, 18.347], [4.93, 7.046, 15.004], [1.464, 3.484, 13.729]]}, "notes_on_the_results": {"known_limit": "Where our DFT code holds a lanthanide's 4f shell in the core, it uses pslibrary's PAW files with an added f projector. That projector was set by agreement with VASP, so a repeat in VASP isn't wholly independent. "}, "run_times": ["melt and quench of 2 cells with the learned potential PET-MAD, 64 runs (158 atoms): 2,603 to 5,170 s each on 4 vCPUs (AMD EPYC, Intel Xeon).", "r²SCAN relaxation in our DFT code, 127 runs (158 atoms): 119 to 779 s each on 16 vCPUs (AMD EPYC, Intel Xeon).", "HSE06 single point in our DFT code, 4 runs (158 atoms): 431 to 1,361 s each on 16 vCPUs (AMD EPYC, Intel Xeon)."]}